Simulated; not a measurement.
{"formula": "Au3InGaSn", "space_group": "P2_1/m", "property": "Bader charges", "method": {"name": "r²SCAN, with Bader's analysis of the density", "program": "our DFT code", "known_error": "In our tests on over 100 crystals, our DFT code's and VASP's mean charges of an element differed by 0.01 e in the median, and by about 0.3 e at most, in perchlorates, where our DFT code's match a calculation with all the electrons."}, "notes": ["A Bader charge is not an oxidation state: in a salt it's usually smaller, and in an alloy it also counts how the atoms share the space.", "Our own script averages the atoms' charges, and gives any maximum of the density on a bond between two like atoms of a non-metal or metalloid to those atoms.", "Electrons between the atoms, as in an electride, count as an atom's unless the density has a maximum there.", "The values leave out spin–orbit coupling."], "values": {"mean_charges_e": {"Au": -0.72, "In": 0.75, "Ga": 0.69, "Sn": 0.73}, "mean_basin_volumes_Å3": {"Au": 23.0, "In": 19.1, "Ga": 14.2, "Sn": 20.2}}, "structure": {"cell": {"a": 7.764, "b": 3.893, "c": 8.128, "beta": 93.91}, "sites": [["Au", "2e", 0.1071, 0.25, 0.2068], ["Au", "2e", 0.3817, 0.25, 0.9279], ["Au", "2e", 0.7465, 0.25, 0.5537], ["In", "2e", 0.4788, 0.25, 0.3004], ["Ga", "2e", 0.8316, 0.25, 1.0023], ["Sn", "2e", 0.1305, 0.25, 0.6611]], "relaxed_in": "r²SCAN", "starting_structure": "a calculated one from the Alexandria database"}, "ground_state": {"method": "r²SCAN", "program": "our DFT code", "energy_above_hull_meV_per_atom": 33, "magnetic_order": "none"}, "run_times": {"this_property": ["Our DFT code, r²SCAN single point with Bader charges (12 atoms, 378 k-points): 20 s on 16 vCPUs (AMD EPYC)."]}}